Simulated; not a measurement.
{"formula": "Ca2La2MgTi3O12", "space_group": "P2_1/c", "property": "relaxed structure and formation energy", "method": {"name": "r²SCAN", "program": "dft", "known_error": "On oxides and halides in our tests, it missed measured formation enthalpies by 0.07 eV per atom and volumes by 1% on average. Its competing phases and elements may have used any of our builds. Put on one zero, their energies agreed within 0.13 meV per atom in nine of ten, but about one magnetic run in fifty ended in another state."}, "notes": ["A learned potential took the relaxation's first steps, and DFT finished it. No distortion of lower symmetry was looked for, except any that an order of spins or orbitals brings, so the crystal may be unstable against one.", "The hull is built from a list of measured and predicted phases of these elements, in the same method. Most of those were relaxed by a learned potential and then loosely by DFT, which in a few left the potential's cell as it was.", "In our tests the cohesive energies of 22 transition metals missed by 0.4 eV per atom on average, and a compound carries its elements' errors in proportion.", "A label such as Ti1 counts that element's sites, in the structure's order.", "The relaxed crystal is itself among the listed phases, one from the Materials Project.", "The gap in r²SCAN is typically 20 to 30% too narrow, by our tests."], "values": {"formation_energy_eV_per_atom": -3.484, "energy_above_hull_meV_per_atom": 23, "cohesive_energy_eV_per_atom": 6.58, "band_gap_eV": 2.4, "gap_is_direct": true, "least_direct_gap_eV": 2.4, "density_g_per_cm3": 5.1, "volume_Å3_per_atom": 11.68, "magnetic_order": "none", "dimensions_of_bonding": 3, "is_polar": false, "nearest_neighbours_Å": {"Ti–O": 1.91, "Mg–O": 1.98, "La–O": 2.3, "Ca–O": 2.36}, "neighbours": {"Ca": "8 O at 2.36 to 2.71 Å [2 more O at 3.14 Å]", "La": "10 O at 2.30 to 3.06 Å [1 more O at 3.22 Å]", "Mg": "6 O (2 at 1.98, 2 at 1.99 and 2 at 2.14 Å) [MgO₆ octahedron]", "Ti1 and Ti2": "6 O at 1.91 to 2.04 Å [TiO₆ octahedron, angles 87 to 93°]", "O1": "2 Mg at 1.98 and 1.99 Å (155° apart) and 3 La (1 at 2.30, 1 at 2.61 and 1 at 2.66 Å)", "O2": "1 Ti at 1.91 Å, 1 Mg at 2.14 Å and 4 La (2 at 2.44 to 2.61 and 2 at 2.99 to 3.06 Å)", "O3": "2 Ti at 1.95 and 2.04 Å (155° apart), 2 La at 2.53 and 2.75 Å and 1 Ca at 2.71 Å", "O4": "2 Ti at 1.93 and 2.01 Å (157° apart), 2 Ca at 2.42 and 2.57 Å and 1 La at 2.94 Å", "O5": "2 Ti at 1.94 and 1.96 Å (153° apart) and 2 Ca at 2.36 and 2.45 Å", "O6": "2 Ti at 1.98 and 1.99 Å (155° apart) and 3 Ca (1 at 2.39, 1 at 2.57 and 1 at 2.67 Å)"}, "shortest_distances_of_other_pairs_Å": {"Ca–Ti": 3.14, "La–Mg": 3.19, "La–Ti": 3.34, "La–La": 3.71, "Ti–Ti": 3.79, "Ca–Ca": 3.79, "Mg–Mg": 3.88, "Mg–Ti": 3.99}, "lowest_mixture_of_other_formulas": [{"formula": "CaTiO3", "space_group": "Pnma", "share_of_atoms": 0.5, "formation_energy_eV_per_atom": -3.447, "structure_is_from": "the Materials Project"}, {"formula": "La2MgTiO6", "space_group": "P2_1/c", "share_of_atoms": 0.5, "formation_energy_eV_per_atom": -3.567, "structure_is_from": "the Materials Project"}], "energy_above_that_mixture_meV_per_atom": 23}, "structure": {"cell": {"a": 15.545, "b": 5.456, "c": 5.51, "beta": 90.12}, "sites": [["Ca", "4e", 0.379, 0.007, 0.5423], ["La", "4e", 0.1189, 0.5097, 0.9731], ["Mg", "2a", 0, 0, 0], ["Ti", "2b", 0.5, 0, 0], ["Ti", "4e", 0.2565, 0.0019, 1.0089], ["O", "4e", 0.0172, 0.7063, 0.2061], ["O", "4e", 0.1357, 0.0672, 0.0083], ["O", "4e", 0.2364, 0.718, 0.2147], ["O", "4e", 0.2768, 0.215, 0.2823], ["O", "4e", 0.3786, 0.5797, 0.4787], ["O", "4e", 0.4799, 0.2124, 0.2876]], "relaxed_in": "r²SCAN", "before_relaxation": {"source": "a calculated one from the Alexandria database", "space_group": "P2_1/c", "cell": {"a": 15.655, "b": 5.494, "c": 5.587, "beta": 90.04}, "sites": [["Ca", "4e", 0.3799, 0.0063, 0.5395], ["La", "4e", 0.1193, 0.5121, 0.9603], ["Mg", "2a", 0, 0, 0], ["Ti", "2b", 0.5, 0, 0], ["Ti", "4e", 0.2553, 0.0062, 0.9861], ["O", "4e", 0.0194, 0.6998, 0.2001], ["O", "4e", 0.1354, 0.0741, 0.017], ["O", "4e", 0.2342, 0.7125, 0.2191], ["O", "4e", 0.2768, 0.2141, 0.2921], ["O", "4e", 0.3783, 0.5804, 0.4811], ["O", "4e", 0.4798, 0.2134, 0.2867]]}}, "notes_on_the_results": {"notes": ["Through its 8 O, Ca shares faces with 2 Ti, edges with 3 Ca, 1 La and 4 Ti, and corners with 4 Ca, 2 La and 2 Ti. Through its 10 O, La shares faces with 2 La, 2 Mg and 2 Ti, edges with 1 Ca, 3 La, 2 Mg and 2 Ti, and corners with 2 Ca and 6 La. Through its 6 O, Mg shares faces with 4 La, edges with 4 La, and corners with 4 Mg (Mg–O–Mg 155°) and 2 Ti. Through its 6 O, Ti1 shares faces with 2 Ca, edges with 4 Ca, and corners with 2 Ca and 6 Ti (Ti–O–Ti 153 to 155°). Through its 6 O, Ti2 shares faces with 1 Ca and 2 La, edges with 2 Ca and 2 La, and corners with 1 Ca, 1 Mg and 5 Ti (Ti–O–Ti 153 to 157°).", "The formation energy is relative to fcc Ca, double hcp La, hcp Mg, ω-Ti (lower in r²SCAN than its usual form) and O₂ molecules.", "Another structure of this formula, one from the Materials Project in space group P1, lies 9 meV per atom below the crystal. That structure has a formation energy of −3.493 eV per atom and 11.7 Å³ per atom, and is listed with 20 atoms in its primitive cell. On its own mesh of k-points, that structure's gap is 2.7 eV in r²SCAN.", "No moments survive from a start with parallel spins.", "The band gap is direct, at Γ."]}, "run_times": {"relaxation_and_ground_state": ["The learned potential PET-MAD, first guess at the structure, which DFT may not use (40 atoms): 16 s on 4 vCPUs (AMD EPYC).", "r²SCAN single point, 2 runs (40 atoms): 12 s (18 k-points, spin-polarised) and 20 s (100 k-points) on 16 vCPUs (AMD EPYC).", "r²SCAN relaxation (40 atoms, 18 k-points, 7 steps): 14 s on 16 vCPUs (AMD EPYC).", "r²SCAN single point with band energies, 2 runs (40 atoms, 18 k-points): 9 s (bands at 15 k-points) and 16 s (bands at 55 k-points) on 16 vCPUs (AMD EPYC).", "Together these used 20 vCPU-minutes."]}}